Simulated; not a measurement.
{"formula": "SrSn2Cl6·5H2O", "space_group": "C2/c", "property": "spin–orbit splittings at the band edges", "method": {"name": "r²SCAN with spin–orbit coupling", "program": "dft", "known_error": "In our tests on 11 semiconductors with no atom heavier than tellurium, r²SCAN's split-off energies were typically 5% under the measured ones (in Carrier and Wei, arXiv:cond-mat/0403409), while its gaps are usually too narrow, and its spin splittings have had only one test against measurement (Sakano et al., arXiv:1205.3005)."}, "notes": ["The bands, and so the gap, were made self-consistent with spin–orbit coupling, with no atom moved.", "The crystal has an inversion, which with time reversal keeps every level twofold, so no band's spins are split.", "Coordinates of k are in the reciprocal axes of the conventional cell.", "The remaining notes are on the crystal's structure and ground state.", "The gap in r²SCAN+rVV10 is typically 20 to 30% too narrow, by our tests."], "structure": {"cell": {"a": 14.737, "b": 11.898, "c": 8.95, "beta": 115.77}, "sites": [["Sr", "4e", 0, 0.0076, 0.25], ["Sn", "8f", 0.1331, 0.3954, 0.9806], ["O", "4e", 0, 0.218, 0.25], ["O", "8f", 0.0757, 0.0911, 0.5627], ["O", "8f", 0.1822, 0.0737, 0.3152], ["H", "8f", 0.0573, 0.2673, 0.2741], ["H", "8f", 0.0567, 0.1702, 0.5439], ["H", "8f", 0.1489, 0.0936, 0.6241], ["H", "8f", 0.1861, 0.117, 0.2259], ["H", "8f", 0.2226, 0.1152, 0.4157], ["Cl", "8f", 0.0576, 0.3668, 0.5935], ["Cl", "8f", 0.1416, 0.1739, 0.9634], ["Cl", "8f", 0.1909, 0.3592, 0.3004]], "relaxed_in": "r²SCAN+rVV10", "starting_structure": "a calculated one from the Materials Project"}, "values": {"r²SCAN_gap_without_the_coupling_eV": 4.27, "r²SCAN_gap_with_the_coupling_eV": 4.18, "valence_top_at": "near k = (0.79, 0.04, −0.38)", "conduction_bottom_at": "zone-boundary point k = (0.5, 0.5, 0)", "valence_spin_splitting_meV": 0, "valence_spin_splitting_coefficient_α_eV_Å": 0, "conduction_spin_splitting_meV": 0, "conduction_spin_splitting_coefficient_α_eV_Å": 0}, "ground_state": {"method": "r²SCAN+rVV10", "program": "dft", "energy_above_hull_meV_per_atom": 2, "magnetic_order": "none"}, "notes_on_the_results": {"notes": ["Without the coupling, neither edge is a threefold level that lies clear of the other bands, so no split-off energy is given."]}, "run_times": {"this_property": ["r²SCAN single point, 2 runs (48 atoms): 11 s (18 k-points) and 36 s (75 k-points) on 16 vCPUs.", "r²SCAN single point with band energies, 3 runs (48 atoms, 18 k-points): from 26 s (bands at 45 k-points) to 37 s (bands at 75 k-points) on 16 vCPUs (AMD EPYC), summing to 93 s.", "r²SCAN+SOC single point with band energies (48 atoms, 18 k-points, with a search for the band edges over many further k-points): 53 s on 16 vCPUs (AMD EPYC).", "Together these used 51 vCPU-minutes."]}}